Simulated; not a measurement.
{"formula": "C8H13I2NO", "space_group": "P2_1", "property": "electric field gradients and quadrupole couplings", "method": {"name": "r²SCAN+rVV10", "program": "dft", "known_error": "In our tests on 74 crystals, 83 quadrupole couplings of various elements lay typically 10% from the measured ones, and within 25% four times in five, though small ones can be far off."}, "notes": ["The gradients are for atoms at rest. Vzz is the tensor's principal value of largest size. A coupling is the size of eQVzz/h, for the isotope's tabulated quadrupole moment Q (Stone, IAEA, INDC(NDS)-0833, 2021). A site's number counts its element's sites in the structure's order.", "Spin–orbit coupling is left out, which can move the gradients at and beside I. In our tests it moved some heavy elements' by next to nothing, and Bi's in Bi₂Se₃ by over half.", "Our tests had no ²H, and no ¹⁴N in a molecule. Where water or a CH₃, NH₃ or NH₄ group turns, a measured coupling is an average, and can be far smaller.", "The remaining notes are on the crystal's structure and ground state.", "In a crystal of molecules, the gap in r²SCAN+rVV10 was typically 35 to 45% narrower than by G₀W₀ in our tests.", "With spin–orbit coupling a gap in r²SCAN+rVV10 is usually too narrow, so it needn't be nearer the real one than the gap without."], "caution": "Some of these results are doubtful; see the notes after them.", "values": {"sites": {"C1": {"Vzz_1e21_V_per_m2": 0.84, "asymmetry": 0.55}, "C2": {"Vzz_1e21_V_per_m2": 3.94, "asymmetry": 0.2}, "C3": {"Vzz_1e21_V_per_m2": 4.95, "asymmetry": 0.15}, "C4": {"Vzz_1e21_V_per_m2": 2.34, "asymmetry": 0.47}, "C5": {"Vzz_1e21_V_per_m2": -3.77, "asymmetry": 0.31}, "C6": {"Vzz_1e21_V_per_m2": 0.81, "asymmetry": 0.82}, "C7": {"Vzz_1e21_V_per_m2": 3.95, "asymmetry": 0.16}, "C8": {"Vzz_1e21_V_per_m2": 0.81, "asymmetry": 0.78}, "H1": {"Vzz_1e21_V_per_m2": 2.7, "asymmetry": 0.07, "isotope": "2H", "quadrupole_coupling_size_MHz": 0.187, "highest_NQR_line_MHz": 0.143}, "H2": {"Vzz_1e21_V_per_m2": 2.67, "asymmetry": 0.06, "isotope": "2H", "quadrupole_coupling_size_MHz": 0.184, "highest_NQR_line_MHz": 0.141}, "H3": {"Vzz_1e21_V_per_m2": 2.64, "asymmetry": 0.03, "isotope": "2H", "quadrupole_coupling_size_MHz": 0.182, "highest_NQR_line_MHz": 0.138}, "H4": {"Vzz_1e21_V_per_m2": 2.68, "asymmetry": 0.02, "isotope": "2H", "quadrupole_coupling_size_MHz": 0.185, "highest_NQR_line_MHz": 0.14}, "H5": {"Vzz_1e21_V_per_m2": 2.6, "asymmetry": 0.05, "isotope": "2H", "quadrupole_coupling_size_MHz": 0.179, "highest_NQR_line_MHz": 0.137}, "H6": {"Vzz_1e21_V_per_m2": 2.68, "asymmetry": 0.05, "isotope": "2H", "quadrupole_coupling_size_MHz": 0.186, "highest_NQR_line_MHz": 0.141}, "H7": {"Vzz_1e21_V_per_m2": 2.67, "asymmetry": 0.02, "isotope": "2H", "quadrupole_coupling_size_MHz": 0.185, "highest_NQR_line_MHz": 0.139}, "H8": {"Vzz_1e21_V_per_m2": 2.75, "asymmetry": 0.07, "isotope": "2H", "quadrupole_coupling_size_MHz": 0.19, "highest_NQR_line_MHz": 0.146}, "H9": {"Vzz_1e21_V_per_m2": 2.69, "asymmetry": 0.08, "isotope": "2H", "quadrupole_coupling_size_MHz": 0.186, "highest_NQR_line_MHz": 0.143}, "H10": {"Vzz_1e21_V_per_m2": 2.76, "asymmetry": 0.01, "isotope": "2H", "quadrupole_coupling_size_MHz": 0.19, "highest_NQR_line_MHz": 0.144}, "H11": {"Vzz_1e21_V_per_m2": 2.87, "asymmetry": 0.07, "isotope": "2H", "quadrupole_coupling_size_MHz": 0.198, "highest_NQR_line_MHz": 0.152}, "H12": {"Vzz_1e21_V_per_m2": 2.72, "asymmetry": 0.01, "isotope": "2H", "quadrupole_coupling_size_MHz": 0.188, "highest_NQR_line_MHz": 0.141}, "H13": {"Vzz_1e21_V_per_m2": 2.74, "asymmetry": 0.02, "isotope": "2H", "quadrupole_coupling_size_MHz": 0.189, "highest_NQR_line_MHz": 0.143}, "O": {"Vzz_1e21_V_per_m2": -18.0, "asymmetry": 0.26, "isotope": "17O", "quadrupole_coupling_size_MHz": 11.1, "highest_NQR_line_MHz": 3.3}, "N": {"Vzz_1e21_V_per_m2": 2.22, "asymmetry": 0.93, "isotope": "14N", "quadrupole_coupling_size_MHz": 1.1, "highest_NQR_line_MHz": 1.08}, "I1": {"Vzz_1e21_V_per_m2": -5.93, "asymmetry": 0.91, "Vzz_axis": "at 71° to the line to its nearest atom, an H", "isotope": "127I", "quadrupole_coupling_size_MHz": 98.6, "highest_NQR_line_MHz": 26.5}, "I2": {"Vzz_1e21_V_per_m2": 106, "asymmetry": 0.17, "Vzz_axis": "towards a neighbouring C", "isotope": "127I", "quadrupole_coupling_size_MHz": 1767, "highest_NQR_line_MHz": 527}}}, "structure": {"cell": {"a": 8.616, "b": 7.344, "c": 9.227, "beta": 96.38}, "sites": [["C", "2a", 0.0153, 0, 0.1941], ["C", "2a", 0.1449, 0.0124, 0.3183], ["C", "2a", 0.1436, 0.5024, 0.7517], ["C", "2a", 0.2854, 0.5116, 0.8552], ["C", "2a", 0.2896, 0.5112, 0.0001], ["C", "2a", 0.3102, 0.0147, 0.275], ["C", "2a", 0.3118, 0.7936, 0.4633], ["C", "2a", 0.4077, 0.9509, 0.414], ["H", "2a", 0.0251, 0.115, 0.1204], ["H", "2a", 0.0264, 0.8766, 0.1293], ["H", "2a", 0.0805, 0.7426, 0.3726], ["H", "2a", 0.0934, 0.8874, 0.5126], ["H", "2a", 0.1264, 0.1317, 0.3853], ["H", "2a", 0.1879, 0.5047, 0.06], ["H", "2a", 0.3205, 0.9193, 0.1853], ["H", "2a", 0.3276, 0.7666, 0.5799], ["H", "2a", 0.3309, 0.6682, 0.4046], ["H", "2a", 0.3411, 0.1502, 0.2389], ["H", "2a", 0.3925, 0.5172, 0.8038], ["H", "2a", 0.4151, 0.0592, 0.4959], ["H", "2a", 0.4737, 0.409, 0.6011], ["O", "2a", 0.1562, 0.4954, 0.6207], ["N", "2a", 0.1452, 0.8501, 0.4209], ["I", "2a", 0.0712, 0.9958, 0.7639], ["I", "2a", 0.4945, 0.0193, 0.872]], "relaxed_in": "r²SCAN+rVV10", "starting_structure": "a measured one from the Crystallography Open Database"}, "ground_state": {"method": "r²SCAN+rVV10", "program": "dft", "energy_above_hull_meV_per_atom": 169, "magnetic_order": "none"}, "notes_on_the_results": {"notes": ["By Löwdin's projections, I1's p orbital along the axis of Vzz holds 1.92 electrons, and the two across it 1.87 each on average; I2's p orbital along the axis of Vzz holds 1.09 electrons, and the two across it 1.92 each on average. These counts move charge from anions to cations, so they compare only between sites with like neighbours, and to about 0.03 electron. In our tests such counts followed large changes of a gradient, but not always those of about 10%.", "Where the asymmetry is near 1, Vzz's sign and axis say little."]}, "run_times": {"this_property": ["r²SCAN+rVV10 single point with electric field gradients (50 atoms, 72 k-points): 26 s on 16 vCPUs (AMD EPYC).", "r²SCAN+rVV10 single point (50 atoms, 72 k-points): 49 s on 16 vCPUs (Intel Xeon).", "Together these used 20 vCPU-minutes."]}}